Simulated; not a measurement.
{"formula": "K3Sr3OsO8", "space_group": "R-3m", "property": "magnetic ground state among collinear orders", "method": {"name": "r²SCAN", "program": "dft", "known_error": "On oxides and halides that come out as metals without a U in our tests, it told rightly whether a magnet has a net moment or is an antiferromagnet in 25 of 44, and gave moments to 32 of 38 that have no magnetic order. Its competing phases and elements may have used any of our builds. Put on one zero, their energies agreed within 0.13 meV per atom in nine of ten, but about one magnetic run in fifty ended in another state."}, "notes": ["The moments are spins alone, and a site's is that within a sphere whose radius is about 0.4 of its atom's shortest bond. That holds only a third to three quarters of a 4d or 5d ion's spin.", "A label such as O2 counts that element's sites, in the structure's order.", "The values with spin–orbit coupling rest on a further run, with no atom moved and the spins started along c. All the others leave it out.", "The polarisation is averaged over about 0.1 eV.", "Without a U, r²SCAN can turn an insulating oxide or halide with moments into a metal.", "The magnetic orders were compared without spin–orbit coupling, which is strong on Os, and can change which is lowest.", "r²SCAN can give a metal moments that are too large, or that the real one lacks, and can choose the wrong order."], "caution": "Some of these results are doubtful; see the notes after them.", "structure": {"cell": {"a": 7.138, "c": 18.541}, "sites": [["K", "9d", 0.5, 0, 0.5], ["Sr", "9e", 0.5, 0, 0], ["Os", "3a", 0, 0, 0], ["O", "6c", 0, 0, 0.2655], ["O", "18h", 0.1278, 0.8722, 0.0576]], "relaxed_in": "r²SCAN", "starting_structure": "a calculated one from the Alexandria database"}, "values": {"magnetic_order": "ferromagnetic", "kind_of_order_is_decided_in_this_method": false, "net_moment_μB_per_formula_unit": 1.0, "magnetisation_T": 0.043, "site_moments_μB": {"Os": 0.44, "O2": 0.04}, "spin_polarisation_at_fermi_level_percent": 100, "whole_band_gap_of_the_insulating_spin_eV": 0.84, "with_spin_orbit": {"sizes_of_spin_moments_μB": {"Os": 0.38}, "net_spin_moment_μB_per_formula_unit": 0.84}, "without_it_on_the_same_k_points": {"sizes_of_spin_moments_μB": {"Os": 0.44}, "net_spin_moment_μB_per_formula_unit": 1.0}, "list_of_orders": [{"order": "parallel spins", "energy_meV_per_magnetic_atom": 0}, {"order": "spins opposed in none of the Os–Os pairs at 7.14 Å and all at 7.43 Å", "energy_meV_per_magnetic_atom": 1.7}, {"order": "spins opposed in 2/3 of the Os–Os pairs at 7.14 Å and 1/3 at 7.43 Å", "energy_meV_per_magnetic_atom": 5.3}, {"order": "spins opposed in 2/3 of the Os–Os pairs at 7.14 Å and 2/3 at 7.43 Å", "energy_meV_per_magnetic_atom": 6.2}]}, "ground_state": {"method": "r²SCAN", "program": "dft", "energy_above_hull_meV_per_atom": 69}, "notes_on_the_results": {"notes": ["By their coarse meshes of k-points, the list's energies can be several meV off.", "The magnetic order is undecided, since the lowest states are too close to rank with confidence. One of them has opposed spins and no net moment, and the values are for another.", "This is the lowest state found from seven collinear starts. The list's distances and energies, per Os, are from rougher runs with fewer k-points, on the structure relaxed from parallel spins. With the full k-points, and relaxed only where that promised a gain, the best other state lies 1.6 meV per Os higher. The list leaves out the state without moments, which lies at +166.", "The Os ions lie on a symmetry axis and, by a rough count from the net moment, may have their d level partly filled. Uniform strains that split it led to no clearly lower state, but no run started from a Jahn–Teller distortion that alternates from ion to ion. So r²SCAN could have missed a gap that needs such a distortion, or an order of the orbitals or charges.", "It is a half-metal, with its gap in the minority spin.", "Spin–orbit coupling takes the ground state's density of states at the Fermi level from 0.16 to 0.27 per eV per atom."]}}